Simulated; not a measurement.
{"fragment": "Cu(Me-amd)", "formula": "CuC4H9N2", "abbreviations": {"Me-amd": "N,N'-dimethylacetamidinate, C4H9N2"}, "face": "Cu(111)", "about": "Part of a network of reactions for the thermal atomic layer deposition of Cu on itself. The slab was cut from the crystal at rev-vdW-DF2's lattice (a = 3.608 Å), and is 6.2 Å thick, with its lowest 50% of atoms held. In rev-vdW-DF2's tests of this slab with Cl, CO and an adatom, a finer k-mesh than the energies' moved an energy of adsorption by up to 0.02 eV (1.4%), a wider cell (where the site was the same) by 0.03 eV (2.2%), and more held layers by 0.04 eV (3.0%), where the percentages are of those energies' mean size.", "method": "Plane-wave PAW DFT. rev-vdW-DF2 made the structures and vibrations, from starts that learned potentials proposed, and r²SCAN+rVV10, optB88-vdW and RPBE are single points on those structures. optB88-vdW is close kin to rev-vdW-DF2, so their agreement shows little, and RPBE has no dispersion, so it binds large fragments too weakly. A star marks what is adsorbed. Each fragment is alone in its cell on a clean face, where a film that grows is crowded and rough. Energies are electronic, with no zero-point energy unless they say so. The slab is Cu64, with its lowest 32 atoms held, in a cell of 0.90 nm² by 25 Å, with a dipole correction. Its k-mesh is 2×2 shifted for structures and 4×4 shifted for energies, which are extrapolated from a Gaussian smearing of 0.2 eV. Each energy had a search for lower electronic states. rev-vdW-DF2's also tested for a magnet, and the other methods have spin only where it found one. Free molecules and solids were relaxed in rev-vdW-DF2 too, in cells and meshes of their own, and each method has one cutoff for them and the slab. Atoms count as bonded within 1.22 times the sum of their covalent radii plus 0.1 Å, and hollows of different stacking aren't told apart. Wavenumbers are with the slab held still, so by the reduced mass the stretch of a bond to one of its atoms is too low, by up to about half where that atom is much the lighter.", "search": "The learned potential PET-MAD relaxed 112 starts, which were made by bringing the free molecule down onto the face, and as that could put its centre on the slab, 72 more that were docked. It then tried 96 changes to the lowest. Another learned potential relaxed 144 more starts. DFT relaxed 4 of the proposed structures.", "known_errors": ["Against 9 binding energies of H, O and small molecules on Ru, Rh and Ir, derived from measurements, the mean absolute error was 0.33 eV (29% of the mean size) in rev-vdW-DF2, 0.49 (43%) in r²SCAN+rVV10, 0.33 (29%) in optB88-vdW and 0.29 (25%) in RPBE. In rev-vdW-DF2, all of them were too strong. RPBE's error is mostly that of NH₃ and two alkanes, which it binds too weakly or not at all. In rev-vdW-DF2, 7 differences between them of over 0.2 eV (0.61 on average) were 25% off, and 100% had the right sign. So rev-vdW-DF2 missed our pass mark (0.2 eV and 25%, with differences under 50% off and 85% right in sign). Trends between faces are barely tested. No measured case had a halogen, a precursor or a large ligand, or was on Mo or a compound.", "In all 26 whole reactions that were checked against tabulated enthalpies (of metal halides, carbonyls and RuO₄), all four methods put the way from the gaseous precursor to the film too far uphill, by a mean 1.6 to 1.9 eV a molecule (47% to 57% of the mean size). Their spread doesn't show this error, and how it's shared among the steps is unknown.", "A random 75 early fragments were searched again, about three times as hard and from another seed. In rev-vdW-DF2 that found a state over 0.1 eV lower (3% of a mean formation energy) in 6 of them, by at most 0.8 eV. The larger ones among them had had about 50 to 65 starts on PET-MAD, where later ones have 112."], "adsorption_energy_eV": {"reaction": "Cu(Me-amd)(g) → Cu(Me-amd)*", "rev-vdW-DF2": -3.0, "r²SCAN+rVV10": -3.62, "optB88-vdW": -3.09, "RPBE": -1.47, "range": "2.15 eV, 77% of their mean size (0.62 eV without RPBE)", "signs": "agree"}, "formation_energy_eV": {"reaction": "Cu(solid) + 4 CH4(g) + 2 NH3(g) → Cu(Me-amd)* + 6.5 H2(g)", "rev-vdW-DF2": 4.51, "r²SCAN+rVV10": 4.89, "optB88-vdW": 4.3, "RPBE": 6.5, "range": "2.20 eV, 44% of their mean size (0.59 eV without RPBE)", "signs": "agree"}, "desorption": {"about": "Whole, by detailed balance with an ideal gas, assuming that every collision sticks with no barrier, on 15 sites a nm². It may react sooner. The adsorbate's atoms vibrate harmonically on a rigid slab, with imaginary modes and those under 50 cm⁻¹ raised to that, which understates the entropy of what is loosely bound.", "°C": [200, 300, 400], "rev-vdW-DF2_zero_point_change_on_adsorbing_eV": 0.07, "free_energy_of_adsorption_at_10_Pa_eV": {"rev-vdW-DF2": [-1.45, -1.14, -0.83], "r²SCAN+rVV10": [-2.06, -1.75, -1.45], "optB88-vdW": [-1.54, -1.23, -0.92], "RPBE": [0.08, 0.39, 0.7]}, "log10_rate_constant_per_s": {"rev-vdW-DF2": [-11.6, -6.2, -2.5], "r²SCAN+rVV10": [-18.2, -11.6, -7.1], "optB88-vdW": [-12.6, -7.0, -3.2], "RPBE": [4.7, 7.2, 9.0], "range": [22.9, 18.8, 16.1], "range_without_RPBE": [6.6, 5.4, 4.6]}}, "in_rev-vdW-DF2": {"bonded": "Cu to 4 Cu; N to 1 Cu (×2)", "bonds_to_the_slab_Å": {"Cu1–Cu(s)": [2.33, 2.36, 2.62, 2.77], "N6–Cu(s)": [2.12], "N12–Cu(s)": [2.01]}, "own_bonds_Å": {"Cu1–N6": 2.03, "C2–N6": 1.48, "N6–C7": 1.38, "C7–C8": 1.51, "C7–N12": 1.32, "N12–C13": 1.47}, "bader_charge_e": -0.26, "bader_charges_e": {"Cu1": 0.21, "C2": 0.31, "N6": -1.07, "C7": 0.98, "C8": 0.01, "N12": -1.11, "C13": 0.32}, "work_function_eV": {"clean": 5.02, "with_it": 3.59}, "d_band_centre_of_the_bonded_atoms_when_clean_eV": -2.44, "largest_move_of_a_slab_atom_Å": 0.2, "wavenumbers_cm-1": "35 58 75 88 120 128 149 176 177 206 220 236 264 328 360 417 513 543 600 792 937 1000 1012 1070 1088 1097 1112 1126 1301 1349 1373 1399 1409 1415 1428 1434 1448 1452 1516 2890 2893 2943 2950 2955 2965 2970 3002 3082", "poses_and_their_eV_above_it_on_the_structures_mesh": [["Cu to 4 Cu; N to 1 Cu (×2)", 0.0], ["Cu to 3 Cu; N to 1 Cu", 0.03]], "structure_Å": "Cu1 0.00 0.00 1.78; C2 -1.42 -2.18 3.01; H3 -0.67 -2.73 2.42; H4 -1.00 -2.01 4.02; H5 -2.31 -2.82 3.09; N6 -1.73 -0.93 2.29; C7 -2.63 -0.07 2.89; C8 -2.94 -0.30 4.35; H9 -3.63 0.44 4.76; H10 -2.02 -0.28 4.96; H11 -3.39 -1.29 4.48; N12 -3.20 0.89 2.20; C13 -4.00 1.89 2.91; H14 -4.18 2.74 2.23; H15 -4.99 1.50 3.21; H16 -3.49 2.29 3.80; Cu(s) 1.79 0.98 0.14; Cu(s) -1.92 -1.20 0.19; Cu(s) 0.64 -1.27 -0.10; Cu(s) -0.71 1.11 -0.14; Cu(s) -3.25 1.02 0.20"}, "run_times": ["a search for a fragment's poses with the learned potential PET-MAD (80 atoms): 1,323 s on 16 vCPUs (AMD EPYC).", "relaxations with a learned potential, and not DFT (80 atoms): 24 s on one shared H100.", "rev-vdW-DF2 relaxation of a slab, 5 runs (64 to 80 atoms): 33 to 1,971 s each on 16 vCPUs (AMD EPYC, Intel Xeon).", "rev-vdW-DF2 single point on a slab, with a search for lower electronic states, 4 runs (64 to 80 atoms): 22 to 506 s each on 16 vCPUs (AMD EPYC, Intel Xeon).", "r²SCAN+rVV10 single point on a slab, with a search for lower electronic states, 2 runs (64 to 80 atoms): 210 to 246 s each on 16 vCPUs (AMD EPYC).", "optB88-vdW single point on a slab, with a search for lower electronic states, 2 runs (64 to 80 atoms): 73 to 146 s each on 16 vCPUs (Intel Xeon).", "RPBE single point on a slab, with a search for lower electronic states, 2 runs (64 to 80 atoms): 50 to 63 s each on 16 vCPUs (AMD EPYC, Intel Xeon).", "rev-vdW-DF2 force constants of an adsorbate by finite differences in the DFT code, 3 runs (80 atoms): 733 to 947 s each on 16 vCPUs (AMD EPYC, Intel Xeon)."]}